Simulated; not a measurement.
{"material": "amorphous Si₀.₉Ho₀.₁O₁.₉₅ on Si", "family": "amorphous insulators on silicon, germanium and other cubic channels", "design": {"channel": "Si", "host": "Si", "guest": "Ho", "share": 0.1, "nitrogen": 0}, "what": "one cell of amorphous Si₀.₉Ho₀.₁O₁.₉₅", "formula": "Ho4O76Si35", "method": "Quenched from the melt with the learned potential PET-MAD, which also gave the vibrations, and relaxed with its cell in r²SCAN (our DFT code). The gap with vibrations is from one snapshot, so its difference from the gap at rest is noisy. A gap is at Γ. It passes over one filled level for every 20 anions, and up to as many empty ones that are spread over fewer than ten atoms. The optical permittivity is from r²SCAN in VASP.", "check_against_measurements": {"summary": "This method failed its check, against internal photoemission from one group on 12 channels and photoemission from seven groups on silicon. Between channels, a change in the insulator's conduction edge over the channel's valence edge was 0.68 eV off (root mean square), where 0.5 was allowed and predicting no change gives 0.70. A change of insulator was 0.69 eV off for electrons, against 0.64, and 0.87 for holes, against 0.92. Without silica, both were about twice as far off as predicting no change. Against internal photoemission, the conduction edges of insulators other than silica lay 0.5 eV too low on silicon, on average, and 0.5 eV too high on germanium. Barriers for holes were 0.7 eV too high on average, and Al₂O₃'s and HfO₂'s on silicon 0.9 to 2.3 eV too high. Nine of the alloy channels weren't compared, SiGe among them. The channel's gap, which the barrier for electrons subtracts, is unchecked, as are the density, the permittivity and the bonds.", "properties": {}}, "known_limit": "Where our DFT code holds a lanthanide's 4f shell in the core, it uses pslibrary's PAW files with an added f projector. That projector was set by agreement with VASP, so a repeat in VASP isn't wholly independent.", "caveats": ["The learned potential treated Ho as Y. DFT has Ho with its 4f shell in the core, so the edges leave out any 4f levels.", "By our own rule, a cell is partly crystallised if its cations' strongest Bragg peak is over half a perfect crystal's. Glassy ones have 0.15 to 0.4 of it, and some lie between.", "The hybrid's gaps of these glasses can miss those of real films by about 2 eV either way. Silica's is 9.9 eV against a measured 8.9 (Afanas'ev and Stesmans, 2000)."], "quench_ps": 14.1, "partly_crystallised": false, "density_g_cm3": 2.988, "optical_permittivity_zz": 2.375, "gap_ev": {"r2scan": 5.478, "hse06": 6.607, "dielectric_dependent_pbe0": 9.109, "dielectric_dependent_pbe0_with_vibrations": 8.77}, "cations": {"Ho": {"anions_around": 6.5, "median_bond_angstrom": 2.37}, "Si": {"anions_around": 4.029, "median_bond_angstrom": 1.62}}, "largest_force_left_ev_angstrom": 0.025, "structure_from_learned_potential": {"lattice_angstrom": [[11.713, 0.0, 0.0], [0.0, 11.713, 0.0], [0.0, 0.0, 11.713]], "sites_fractional": [["O", 0.3572, 0.9015, 0.4288], ["O", 0.0052, 0.2271, 0.0269], ["O", 0.9804, 0.1101, 0.6346], ["O", 0.659, 0.3809, 0.6032], ["Si", 0.0021, 0.9503, 0.9439], ["Si", 0.6867, 0.1041, 0.4059], ["Si", 0.618, 0.9096, 0.5384], ["Si", 0.765, 0.4543, 0.557], ["O", 0.2774, 0.273, 0.39], ["O", 0.7899, 0.8898, 0.8025], ["O", 0.0736, 0.0038, 0.0493], ["Si", 0.3787, 0.823, 0.0834], ["O", 0.4174, 0.0579, 0.7968], ["O", 0.7285, 0.502, 0.2566], ["Si", 0.0099, 0.1299, 0.7642], ["Si", 0.7563, 0.9364, 0.9263], ["Si", 0.0667, 0.6923, 0.8881], ["O", 0.9378, 0.409, 0.2437], ["O", 0.042, 0.5902, 0.6199], ["Si", 0.3022, 0.4003, 0.9119], ["O", 0.5499, 0.1616, 0.0787], ["Si", 0.6515, 0.1654, 0.9765], ["O", 0.2415, 0.8055, 0.0525], ["Si", 0.1633, 0.7159, 0.1189], ["O", 0.1011, 0.1665, 0.2071], ["O", 0.0736, 0.7717, 0.2079], ["Si", 0.1587, 0.2625, 0.4614], ["O", 0.509, 0.4387, 0.7789], ["O", 0.2514, 0.6348, 0.1896], ["O", 0.4409, 0.7034, 0.0567], ["O", 0.6606, 0.036, 0.9284], ["O", 0.3609, 0.6121, 0.7382], ["O", 0.5431, 0.6299, 0.875], ["Si", 0.1538, 0.326, 0.7227], ["O", 0.1774, 0.7152, 0.8091], ["O", 0.8663, 0.8435, 0.1738], ["O", 0.1392, 0.4483, 0.224], ["O", 0.6269, 0.1877, 0.4998], ["O", 0.7727, 0.2109, 0.0191], ["Si", 0.1195, 0.0693, 0.301], ["Si", 0.5269, 0.1579, 0.2205], ["Si", 0.4926, 0.5736, 0.759], ["O", 0.5233, 0.9384, 0.634], ["Si", 0.3613, 0.9499, 0.2987], ["O", 0.9429, 0.5553, 0.3772], ["O", 0.7212, 0.5756, 0.5031], ["O", 0.0402, 0.0088, 0.8266], ["O", 0.0104, 0.8126, 0.9275], ["Si", 0.6603, 0.6722, 0.5797], ["O", 0.0126, 0.9805, 0.2918], ["Si", 0.9707, 0.8489, 0.2646], ["Si", 0.5007, 0.3039, 0.8012], ["O", 0.1863, 0.289, 0.5927], ["O", 0.6651, 0.7194, 0.1997], ["O", 0.4582, 0.2738, 0.254], ["O", 0.1929, 0.3949, 0.9902], ["O", 0.2543, 0.7597, 0.5941], ["O", 0.7481, 0.9287, 0.5902], ["Si", 0.9752, 0.519, 0.7122], ["Ho", 0.0525, 0.7147, 0.4982], ["O", 0.4758, 0.3513, 0.4676], ["Si", 0.7681, 0.7673, 0.1159], ["O", 0.2573, 0.4005, 0.7784], ["Si", 0.6895, 0.5873, 0.1555], ["O", 0.0974, 0.6369, 0.0192], ["O", 0.8895, 0.3906, 0.9523], ["O", 0.111, 0.1333, 0.4264], ["O", 0.7527, 0.7181, 0.6713], ["Si", 0.4871, 0.5912, 0.9961], ["O", 0.809, 0.3911, 0.4399], ["O", 0.2293, 0.1585, 0.023], ["O", 0.5851, 0.5358, 0.0806], ["Si", 0.563, 0.2918, 0.5592], ["Si", 0.2904, 0.7302, 0.7287], ["O", 0.1317, 0.8952, 0.4809], ["O", 0.6498, 0.1517, 0.2794], ["Ho", 0.9492, 0.9926, 0.5018], ["O", 0.9325, 0.8069, 0.3878], ["O", 0.9815, 0.5977, 0.8328], ["O", 0.155, 0.5643, 0.3859], ["O", 0.4493, 0.0504, 0.2587], ["Si", 0.8161, 0.8408, 0.6769], ["Si", 0.8408, 0.4661, 0.3279], ["Si", 0.2396, 0.5319, 0.2784], ["Ho", 0.0311, 0.4366, 0.0552], ["Si", 0.1058, 0.1389, 0.0709], ["Si", 0.3936, 0.3402, 0.3573], ["O", 0.2366, 0.0047, 0.2758], ["O", 0.1246, 0.2074, 0.7874], ["O", 0.8045, 0.6325, 0.0833], ["O", 0.6102, 0.7753, 0.5041], ["Si", 0.2593, 0.889, 0.5285], ["O", 0.3841, 0.8396, 0.2215], ["O", 0.8732, 0.9864, 0.978], ["Si", 0.0484, 0.4636, 0.337], ["O", 0.3566, 0.4674, 0.3098], ["O", 0.6024, 0.2451, 0.8749], ["O", 0.3723, 0.834, 0.7692], ["O", 0.6137, 0.9852, 0.4247], ["O", 0.0387, 0.3996, 0.7365], ["Ho", 0.3853, 0.0974, 0.9665], ["O", 0.7148, 0.8334, 0.0083], ["O", 0.3846, 0.5017, 0.9654], ["O", 0.4243, 0.9318, 0.0209], ["O", 0.4942, 0.2511, 0.6734], ["Si", 0.407, 0.9574, 0.7091], ["O", 0.5583, 0.6117, 0.6468], ["O", 0.9008, 0.1887, 0.8315], ["Si", 0.8876, 0.2551, 0.9516], ["O", 0.2989, 0.9807, 0.623], ["O", 0.0665, 0.3563, 0.4216], ["O", 0.8496, 0.4801, 0.663], ["O", 0.9433, 0.8365, 0.6278], ["O", 0.8191, 0.0879, 0.4164], ["O", 0.3942, 0.2901, 0.8949]]}, "structure_after_r2scan": {"lattice_angstrom": [[11.597, 0.063, 0.01], [0.063, 11.68, -0.276], [0.01, -0.276, 11.736]], "sites_fractional": [["O", 0.3537, 0.9092, 0.4306], ["O", 0.0061, 0.231, 0.0338], ["O", 0.9793, 0.1017, 0.6399], ["O", 0.6658, 0.3716, 0.6006], ["Si", 0.003, 0.9529, 0.946], ["Si", 0.6835, 0.0938, 0.401], ["Si", 0.6142, 0.9046, 0.5342], ["Si", 0.7652, 0.4488, 0.5492], ["O", 0.2811, 0.2759, 0.388], ["O", 0.7874, 0.8907, 0.8005], ["O", 0.0743, 0.0068, 0.0531], ["Si", 0.3831, 0.8262, 0.0856], ["O", 0.4183, 0.0599, 0.8013], ["O", 0.7329, 0.5073, 0.2507], ["Si", 0.0122, 0.1272, 0.7682], ["Si", 0.7553, 0.937, 0.9269], ["Si", 0.0678, 0.694, 0.8859], ["O", 0.9431, 0.4106, 0.2406], ["O", 0.05, 0.5882, 0.6156], ["Si", 0.3012, 0.4003, 0.9132], ["O", 0.5468, 0.1665, 0.0813], ["Si", 0.6502, 0.1694, 0.9796], ["O", 0.2446, 0.8054, 0.058], ["Si", 0.1671, 0.7143, 0.1182], ["O", 0.0954, 0.1675, 0.2154], ["O", 0.0731, 0.7682, 0.2078], ["Si", 0.1624, 0.2658, 0.4609], ["O", 0.5042, 0.4331, 0.7748], ["O", 0.2536, 0.6315, 0.1878], ["O", 0.4469, 0.7059, 0.0568], ["O", 0.6581, 0.0376, 0.9313], ["O", 0.3577, 0.611, 0.7347], ["O", 0.543, 0.6261, 0.8721], ["Si", 0.1533, 0.325, 0.7227], ["O", 0.1776, 0.7215, 0.8072], ["O", 0.8654, 0.8464, 0.1731], ["O", 0.1456, 0.4444, 0.2259], ["O", 0.6113, 0.1838, 0.4841], ["O", 0.7711, 0.217, 0.0243], ["Si", 0.1152, 0.0693, 0.3036], ["Si", 0.5288, 0.1585, 0.2233], ["Si", 0.4893, 0.5684, 0.7562], ["O", 0.5195, 0.9421, 0.6292], ["Si", 0.3601, 0.9553, 0.3018], ["O", 0.9423, 0.5557, 0.382], ["O", 0.7142, 0.567, 0.4972], ["O", 0.0454, 0.0092, 0.8314], ["O", 0.0089, 0.8142, 0.9302], ["Si", 0.6537, 0.6664, 0.5767], ["O", 0.0089, 0.9797, 0.2972], ["Si", 0.9688, 0.8473, 0.2656], ["Si", 0.5, 0.299, 0.8011], ["O", 0.1909, 0.2881, 0.5931], ["O", 0.665, 0.7229, 0.1942], ["O", 0.4731, 0.2811, 0.2652], ["O", 0.1929, 0.3943, 0.9931], ["O", 0.2543, 0.7608, 0.5912], ["O", 0.7448, 0.9239, 0.5875], ["Si", 0.9784, 0.5206, 0.7039], ["Ho", 0.0495, 0.7138, 0.4981], ["O", 0.4708, 0.3609, 0.4814], ["Si", 0.7683, 0.7691, 0.1117], ["O", 0.2547, 0.4026, 0.7814], ["Si", 0.6938, 0.5891, 0.15], ["O", 0.1014, 0.6373, 0.0135], ["O", 0.8909, 0.3934, 0.9592], ["O", 0.1134, 0.1358, 0.4298], ["O", 0.7484, 0.7163, 0.6661], ["Si", 0.4903, 0.5905, 0.9936], ["O", 0.8087, 0.3865, 0.4283], ["O", 0.2312, 0.1618, 0.0338], ["O", 0.5903, 0.5341, 0.0738], ["Si", 0.561, 0.2894, 0.5593], ["Si", 0.2902, 0.7317, 0.7248], ["O", 0.1276, 0.8928, 0.482], ["O", 0.6548, 0.1326, 0.2713], ["Ho", 0.945, 0.9867, 0.5035], ["O", 0.9296, 0.805, 0.3862], ["O", 0.981, 0.6018, 0.8259], ["O", 0.1549, 0.5718, 0.3844], ["O", 0.4414, 0.0611, 0.2639], ["Si", 0.8123, 0.8384, 0.6739], ["Si", 0.8419, 0.4674, 0.3247], ["Si", 0.243, 0.5342, 0.2788], ["Ho", 0.0328, 0.4429, 0.0588], ["Si", 0.1056, 0.1424, 0.0785], ["Si", 0.3971, 0.3469, 0.3648], ["O", 0.2315, 0.0001, 0.2737], ["O", 0.126, 0.2085, 0.7866], ["O", 0.8092, 0.6331, 0.0785], ["O", 0.6019, 0.7679, 0.5035], ["Si", 0.256, 0.8903, 0.5297], ["O", 0.3933, 0.8443, 0.2235], ["O", 0.8721, 0.99, 0.9791], ["Si", 0.0519, 0.4644, 0.3378], ["O", 0.3604, 0.4725, 0.317], ["O", 0.6026, 0.2465, 0.8782], ["O", 0.3751, 0.8351, 0.7654], ["O", 0.6131, 0.9739, 0.4195], ["O", 0.0358, 0.3988, 0.7312], ["Ho", 0.3866, 0.0988, 0.9715], ["O", 0.7162, 0.8338, 0.0052], ["O", 0.3844, 0.5029, 0.9661], ["O", 0.4238, 0.9344, 0.0234], ["O", 0.4997, 0.2417, 0.6727], ["Si", 0.405, 0.959, 0.7096], ["O", 0.5559, 0.604, 0.6452], ["O", 0.9021, 0.1872, 0.8379], ["Si", 0.8881, 0.2577, 0.9584], ["O", 0.2922, 0.9822, 0.6294], ["O", 0.0707, 0.3617, 0.4237], ["O", 0.8524, 0.4835, 0.6516], ["O", 0.9411, 0.8324, 0.6251], ["O", 0.8162, 0.0833, 0.422], ["O", 0.3919, 0.2878, 0.893]]}, "run_times": ["r²SCAN and HSE06 on the channel's crystal in our DFT code (8 atoms): 26 s on 16 vCPUs (Intel Xeon).", "melt, quench and vibrations of the glass with PET-MAD, 6 runs (115 atoms): 1,109 to 2,383 s each on 4 vCPUs (AMD EPYC, Intel Xeon).", "r²SCAN relaxation of the glass in our DFT code, 6 runs (115 atoms): 134 to 605 s each on 16 vCPUs (AMD EPYC, Intel Xeon).", "levels of the glass in our DFT code, once with HSE06 and twice with dielectric-dependent PBE0, 6 runs (115 atoms): 195 to 886 s each on 16 vCPUs (AMD EPYC, Intel Xeon).", "melt and quench of the insulator on the channel with PET-MAD, 10 runs (228 atoms): 553 to 1,497 s each on 16 vCPUs (AMD EPYC, Intel Xeon).", "r²SCAN relaxation of the stack in our DFT code, 10 runs (228 atoms): 93 to 312 s each on 16 vCPUs (AMD EPYC, Intel Xeon)."]}